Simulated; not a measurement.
{"formula": "KLiAgBr3", "space_group": "P2_1/m", "property": "relaxed structure and formation energy", "method": {"name": "r²SCAN+rVV10", "program": "dft"}, "notes": ["A learned potential took the relaxation's first steps, and DFT finished it. No distortion of lower symmetry was looked for, except any that an order of spins or orbitals brings, so the crystal may be unstable against one.", "The hull is built from a list of measured and predicted phases of these elements, in the same method. Most of those were relaxed by a learned potential and then loosely by DFT, which in a few left the potential's cell as it was.", "In our tests the cohesive energies of 22 transition metals missed by 0.4 eV per atom on average, and a compound carries its elements' errors in proportion.", "A label such as Br1 counts that element's sites, in the structure's order.", "The formation energy is relative to bcc K, bcc Li, fcc Ag and solid Br₂.", "Our list of phases has no other structure of this formula, so none was compared.", "r²SCAN+rVV10 puts Cu's and Ag's filled d levels too high, so such a compound's gap is typically 1 to 2 eV too narrow, and can close."], "structure": {"cell": {"a": 8.412, "b": 4.16, "c": 9.777, "beta": 108.26}, "sites": [["K", "2e", 0.1962, 0.25, 0.2368], ["Li", "2e", 0.1401, 0.25, 0.6257], ["Ag", "2e", 0.6257, 0.25, 0.0875], ["Br", "2e", 0.1253, 0.25, 0.8818], ["Br", "2e", 0.5188, 0.25, 0.7904], ["Br", "2e", 0.8083, 0.25, 0.4994]], "relaxed_in": "r²SCAN+rVV10", "before_relaxation": {"source": "a calculated one from the Alexandria database", "space_group": "P2_1/m", "cell": {"a": 8.795, "b": 4.236, "c": 9.937, "beta": 105.21}, "sites": [["K", "2e", 0.2039, 0.25, 0.2276], ["Li", "2e", 0.1167, 0.25, 0.6134], ["Ag", "2e", 0.6566, 0.25, 0.111], ["Br", "2e", 0.1127, 0.25, 0.8672], ["Br", "2e", 0.5264, 0.25, 0.8172], ["Br", "2e", 0.8107, 0.25, 0.4983]]}}, "values": {"formation_energy_eV_per_atom": -1.356, "energy_above_hull_meV_per_atom": 28, "cohesive_energy_eV_per_atom": 3.05, "band_gap_eV": 3.08, "gap_is_direct": true, "least_direct_gap_eV": 3.08, "density_g_per_cm3": 4.02, "volume_Å3_per_atom": 27.08, "magnetic_order": "none", "dimensions_of_bonding": 3, "is_polar": false, "nearest_neighbours_Å": {"Li–Br": 2.52, "Ag–Br": 2.76, "K–Br": 3.25}, "neighbours": {"K": "7 Br (2 at 3.25, 4 at 3.32 and 1 at 3.33 Å)", "Li": "5 Br (4 at 2.52 to 2.67 and 1 at 3.09 Å) [LiBr₅ trigonal bipyramid]", "Ag": "5 Br (1 at 2.76, 2 at 2.85 and 2 at 2.90 Å) and 2 Ag at 3.08 Å", "Br1": "1 Li at 2.55 Å, 2 Ag at 2.90 Å and 3 K (2 at 3.32 and 1 at 3.33 Å)", "Br2": "3 Ag (1 at 2.76 and 2 at 2.85 Å), 1 Li at 3.09 Å and 2 K at 3.25 Å", "Br3": "3 Li (2 at 2.52 and 1 at 2.67 Å) and 2 K at 3.32 Å"}, "shortest_distances_of_other_pairs_Å": {"Li–Li": 3.51, "Li–Ag": 3.55, "K–Li": 3.98}, "lowest_mixture_of_other_formulas": [{"formula": "AgBr", "space_group": "Fm-3m", "share_of_atoms": 0.333, "formation_energy_eV_per_atom": -0.436, "structure_is_from": "the Materials Project"}, {"formula": "KBr", "space_group": "Fm-3m", "share_of_atoms": 0.333, "formation_energy_eV_per_atom": -1.979, "structure_is_from": "the Materials Project"}, {"formula": "LiBr", "space_group": "Fm-3m", "share_of_atoms": 0.333, "formation_energy_eV_per_atom": -1.736, "structure_is_from": "the Materials Project"}], "energy_above_that_mixture_meV_per_atom": 28}, "notes_on_the_results": {"notes": ["Through its 5 Br, Li shares edges with 2 Li and 2 Ag, and corners with 2 Li (Li–Br–Li 111°) and 1 Ag. Through its 5 Br, Ag shares edges with 2 Li and 4 Ag, and a corner with 1 Li. That count leaves out K.", "No moments survive from a start with parallel spins.", "The band gap is direct, at Γ. The valence bands are as high at a point near k = (0.23, 0, −0.11), to within 0.01 eV. Here k is in the reciprocal axes of the conventional cell."], "on_the_method": {"known_error": "On compounds with a large volume per atom in our tests, it missed measured formation enthalpies by 0.06 eV per atom and volumes by 1.7% on average. Its competing phases and elements may have used any of our builds. Put on one zero, their energies agreed within 0.13 meV per atom in nine of ten, but about one magnetic run in fifty ended in another state."}}, "run_times": {"relaxation_and_ground_state": ["The learned potential PET-MAD, first guess at the structure, which DFT may not use (12 atoms): 14 s on 4 vCPUs (Intel Xeon).", "r²SCAN+rVV10 single point (12 atoms, 30 k-points, spin-polarised): 16 s on 4 vCPUs (Intel Xeon).", "r²SCAN+rVV10 single point (12 atoms, 120 k-points): 7 s on 16 vCPUs (Intel Xeon).", "r²SCAN+rVV10 relaxation (12 atoms, 30 k-points, 7 steps): 9 s on 16 vCPUs (Intel Xeon).", "r²SCAN+rVV10 single point with band energies (12 atoms, 32 k-points, bands at 88 k-points): 8 s on 16 vCPUs (Intel Xeon).", "r²SCAN+rVV10 single point with band energies (12 atoms, 32 k-points, bands at 15 k-points): 14 s on 4 vCPUs (Intel Xeon).", "Together these used 9.3 vCPU-minutes."]}}